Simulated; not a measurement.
{"formula": "Ca4ZnIn3", "space_group": "P4/mmm", "property": "optical response and colour of a metal", "method": {"name": "r²SCAN", "program": "our DFT code", "known_error": "In our tests on 21 metals, its reflectance near 633 nm missed the measured one by 4 percentage points in the median, but by 19 to 28 in copper, TiN and AuAl₂, and in an earlier test by 38 in VN."}, "notes": ["The spectrum is that of independent particles, without local fields or spin–orbit coupling. The free electrons' damping isn't calculated, but taken as 0.1 eV. The transitions between bands are smeared by 0.1 eV, and their lifetimes, which would smooth peaks and dips, are left out.", "A reflectance is a flat surface's at normal incidence, and the colour is that of its mirror reflection in daylight. They and ε are means over polarisations. The film is free-standing and has that mean ε, and the sunlight is AM1.5G. The sphere is far smaller than the wavelength, and a value for a range is a mean over photon energy.", "The lowest plasmon is taken as the first energy at which ε₁ rises through zero with an ε₂ under 2, or under 5 if that zero is sharp. The strongest peak of energy loss can lie far higher. Over 8 eV ε₁ often grazes zero, so the plasmon can be many eV wide, and another zero could have counted. Its energy hasn't been tested against measurement."], "values": {"unscreened_plasma_energy_of_free_electrons_eV": 5.71, "least_unscreened_plasma_energy_over_polarisations_eV": 4.94, "polarisation_of_plasmon_and_onset": "across c", "lowest_plasmon_eV": 11.48, "interband_onset_eV": null, "reflectance_percent": {"450 nm": 58, "550 nm": 55, "633 nm": 61, "650 nm": 62}, "permittivity_at_633_nm": {"ε1": -7.4, "ε2": 12}, "interband_ε2": {"0.5 eV": 45, "0.75 eV": 13, "1 eV": 9.6, "1.25 eV": 15, "1.5 eV": 14, "2 eV": 11, "3 eV": 7.4, "5 eV": 4.3}, "plasmonic_quality_−ε1/ε2_at_633_nm": 0.62, "colour_CIELAB": {"L*": 80, "a*": 4, "b*": -1, "C*": 4}, "sunlight_absorbed_by_an_opaque_piece_percent": 32, "daylight_through_a_10_nm_film_percent": 35, "width_of_hyperbolic_range_eV": 0.0, "absorption_of_a_small_sphere_in_water_um2_per_um3": {"400 to 700 nm": 25, "700 to 1350 nm": 6.6}, "mean_interband_ε2_from_800_to_2500_nm": 15}, "structure": {"cell": {"a": 3.74, "c": 15.622}, "sites": [["Ca", "2g", 0, 0, 0.115], ["Ca", "2g", 0, 0, 0.373], ["Zn", "1c", 0.5, 0.5, 0], ["In", "1d", 0.5, 0.5, 0.5], ["In", "2h", 0.5, 0.5, 0.2438]], "relaxed_in": "r²SCAN", "starting_structure": "a calculated one from the Alexandria database"}, "ground_state": {"method": "r²SCAN", "program": "our DFT code", "energy_above_hull_meV_per_atom": 21, "magnetic_order": "none"}, "repeats": [{"of": "a metal's optical spectrum", "report": ["Where the record gives no value, any figure that this repeat has for it isn't a value either.", "Optical spectrum by independent particles, in VASP with r²SCAN, on the structure that r²SCAN relaxed in our DFT code, without local fields or spin–orbit coupling. It takes from our DFT code what the highest bands add to ε₁. The free electrons' damping isn't calculated, but taken as 0.1 eV. VASP smears the transitions by 0.18 eV, against 0.1 in our DFT code, so more of the lowest ones' absorption can show at 0.5 eV. VASP's usual k-meshes left some of the spectrum's values unsettled, so they are all from a denser run.", "The free electrons' plasma energy is 5.53 eV (5.9 across c and 4.7 along c). The plasmon is given for light polarised across c, where the crystal conducts best. With the other transitions, the lowest plasmon lies at 11.45 eV, where that polarisation's ε₁ rises through zero and ε₂, with the free electrons' part, is 0.19.", "The transitions between bands give a mean ε₂ of 46 at 0.5 eV, 11 at 1 eV, 11 at 2 eV, 7.4 at 3 eV and 4.3 at 5 eV. Up to 8 eV, it has peaks of 14 at 1.4 eV and 2.5 at 7.3 eV. For light polarised across c, their ε₂ is already over 1 at 0.3 eV, the lowest energy that is looked at, so no onset is given. A clear window, in which it stays under 1 just above the plasmon, is looked for only where the plasmon lies under 5 eV.", "At 633 nm (1.96 eV) the mean ε is −7.5 + 12i, so that −ε₁/ε₂ is 0.65, and a flat surface reflects 61%, as a mean over polarisations. By axis it reflects 63% across c and 59% along c, a contrast of 3 points by the unrounded values.", "It reflects 58% at 450 nm, 55% at 550 nm and 62% at 650 nm. In daylight that is a lightness L* of 80, with a* = 4 (red is positive and green negative) and b* = −1 (yellow is positive and blue negative), for a chroma of 4.", "An opaque piece absorbs 32% of sunlight (AM1.5G), and a free film 10 nm thick, with its ε averaged over directions, would pass 36% of daylight.", "A sphere of it in water, far smaller than the wavelength, has a cross-section for absorption, in μm² for each μm³, of 26 from 400 to 700 nm and 6.6 from 700 to 1350 nm, as means over photon energy. It has no strong, clear peak between 0.5 and 5 eV, but rises to 118 by 5 eV. The sphere's plasmon needs ε₁ near −3.5 and a small ε₂.", "From 800 to 2500 nm the transitions between bands give a mean ε₂ of 16. Within that range their ε₂ is 46 at 0.5 eV, 16 at 0.75 eV, 11 at 1 eV, 14 at 1.25 eV and 14 at 1.5 eV.", "Between 0.3 and 8 eV, ε₁ has opposite signs for two polarisations over no range that is 0.05 eV wide, so it isn't hyperbolic.", "These values are from the mean of the spectra on several k-meshes, whose plasma energies are 5.5, 5.5 and 5.6 eV."]}], "notes_on_the_results": {"notes": ["The free electrons' plasma energy is 5.71 eV (6.1 across c and 4.9 along c). The plasmon is given for light polarised across c, where the crystal conducts best. With the transitions between bands, the lowest plasmon lies at 11.48 eV, where that polarisation's ε₁ rises through zero and ε₂, with the free electrons' part, is 0.18.", "Up to 8 eV, the mean ε₂ of the transitions between bands has local peaks of 14 at 1.4 eV and 2.6 at 7.2 eV. For light polarised across c, the ε₂ of the transitions between bands is already over 1 at 0.3 eV, the lowest energy that is looked at, so no onset is given. A clear window, in which it stays under 1 just above the plasmon, is looked for only where the plasmon lies under 5 eV.", "At 633 nm, depending on the polarisation, it reflects 62% across c and 59% along c, a contrast of 3 points.", "The absorption of a small sphere of it in water has no strong, clear peak between 0.5 and 5 eV, but rises to 120 μm² per μm³ by 5 eV. The sphere's plasmon needs ε₁ near −3.5 and a small ε₂."]}, "run_times": {"this_property": ["Our DFT code, r²SCAN single point with independent-particle optics (8 atoms, 256 k-points, 80 empty bands, k·p interpolation between the k-points): 20 min on 4 vCPUs (AMD EPYC)."]}}